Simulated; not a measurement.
{"formula": "KLiTcF6", "space_group": "P-31c", "property": "band gap", "method": {"name": "HSE06, without phonons or spin–orbit coupling", "program": "dft", "known_error": "In our one test on a magnet of a 4d or 5d metal HSE06's gap was about 2 eV wider than the measured one, and in 44 magnetic insulators of 3d metals it missed by 0.7 eV on average."}, "notes": ["The least direct gap is taken within one spin.", "Excitations within a partly filled d shell can absorb light far below this gap.", "The remaining notes are on the crystal's structure and ground state.", "r²SCAN can choose the wrong magnetic order, or give one to a crystal that really has none."], "caution": "The crystal's structure or ground state is in some doubt; see the notes after the results.", "structure": {"cell": {"a": 5.249, "c": 11.578}, "sites": [["K", "2b", 0, 0, 0], ["Li", "2c", "1/3", "2/3", 0.25], ["Tc", "2d", "2/3", "1/3", 0.25], ["F", "12i", 0.014, 0.3728, 0.6564]], "relaxed_in": "r²SCAN", "starting_structure": "a calculated one from the Alexandria database"}, "values": {"band_gap_eV": 4.48, "gap_type": "between opposite spins", "valence_top_at": "M", "conduction_bottom_at": "Γ", "least_direct_gap_eV": 5.86, "least_direct_gap_at": "M"}, "ground_state": {"method": "r²SCAN", "program": "dft", "energy_above_hull_meV_per_atom": 17, "band_gap_eV": 2.85, "magnetic_order": "ferromagnetic", "kind_of_order_is_decided_in_this_method": false}, "notes_on_the_results": {"notes": ["The valence top is in the majority spin, and the conduction bottom in the other.", "The remaining notes are on the crystal's structure and ground state.", "The magnetic order is undecided, since the lowest states are too close to rank with confidence."]}, "run_times": {"this_property": ["HSE06 single point (18 atoms, 32 k-points, spin-polarised): 28 s on 16 vCPUs (Intel Xeon)."]}}